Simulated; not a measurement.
{"formula": "CaFeCuC", "space_group": "P4/nmm", "property": "magnetic ordering temperature, exchange couplings and magnons", "method": {"name": "r²SCAN linear response, with a classical Monte Carlo", "program": "The DFT code and UppASD 6.0.2"}, "notes": ["The spins are turned slightly, with all the electrons free to relax, and the energy is mapped on E = −Σ J e·e over pairs of unit vectors, so a positive J favours parallel spins.", "The response is on a k-mesh of 980 points, with 92 empty bands and a smearing of 0.1 eV.", "The model leaves out anisotropy, which can hold a collinear order against a small gain.", "The Curie–Weiss temperature is much rougher than an ordering temperature, and can have the wrong sign where couplings compete.", "A coupling's neighbours are the number of such pairs that an atom of its first site has, on average.", "The remaining notes are on the crystal's structure and ground state.", "r²SCAN puts the magnetic metals Cr, Fe and Co too low in energy beside many of their compounds, so one that has been made can seem unstable, most of all where that element is among its competing phases."], "caution": "Some of these results are doubtful; see the notes after them.", "values": {"neel_temperature_K": null, "mean_field_temperature_K": null, "curie_weiss_temperature_K": -135, "model_keeps_the_order": false, "magnon_bandwidth_meV": null, "mean_spins_with_what_they_induce_μB": {"Fe": 0.89}, "chief_couplings": [{"pair": "Fe–Fe", "distance_Å": 2.43, "neighbours": 4, "spins": "opposed", "J_meV": -5.07}, {"pair": "Fe–Fe", "distance_Å": 3.43, "neighbours": 4, "spins": "parallel", "J_meV": -7.85}, {"pair": "Fe–Fe", "distance_Å": 4.86, "neighbours": 4, "spins": "parallel", "J_meV": 7.63}, {"pair": "Fe–Fe", "distance_Å": 5.43, "neighbours": 8, "spins": "opposed", "J_meV": -1.35}, {"pair": "Fe–Fe", "distance_Å": 6.87, "neighbours": 4, "spins": "parallel", "J_meV": 1.6}, {"pair": "Fe–Fe", "distance_Å": 7.28, "neighbours": 4, "spins": "opposed", "J_meV": 2.02}, {"pair": "Fe–Fe", "distance_Å": 9.71, "neighbours": 4, "spins": "parallel", "J_meV": -1.3}, {"pair": "Fe–Fe", "distance_Å": 10.15, "neighbours": 8, "spins": "opposed", "J_meV": -0.06}]}, "structure": {"origin_choice": 2, "cell": {"a": 3.434, "c": 9.851}, "sites": [["Ca", "2c", 0.25, 0.25, 0.2471], ["Fe", "2a", 0.75, 0.25, 0], ["Cu", "2b", 0.75, 0.25, 0.5], ["C", "2c", 0.25, 0.25, 0.9148]], "relaxed_in": "r²SCAN", "starting_structure": "a calculated one from the Alexandria database"}, "ground_state": {"method": "r²SCAN", "program": "dft", "energy_above_hull_meV_per_atom": 204, "magnetic_order": "antiferromagnetic", "kind_of_order_is_decided_in_this_method": false}, "notes_on_the_results": {"notes": ["With all its spins parallel, the crystal lies 0.96 meV per spin above this order in r²SCAN, which is far less than in the model. So its spins don't follow the model, and none of these values can be relied on.", "In this calculation it is a metal.", "All of one atom's couplings add up to: Fe +21.5 meV. In such a sum each counts as positive where it favours this order. The model fades them out between 7 and 14 Å, and each sum is of the faded ones, though the chief couplings are given whole. Couplings that aren't listed change these sums markedly. In the model, parallel spins lie 28 meV per spin above this order, with the structure held.", "Cooled in UppASD, the model ends in a spiral or canted state, 22 meV per spin below this order. That gain is 67.0% of the cooled state's energy. In that state the Fe–Fe pairs at 2.43 Å that are opposed in this order have a mean cosine of 0.00, and the Fe–Fe pairs at 3.43 Å that are parallel in this order have a mean cosine of −1.00.", "In a classical Monte Carlo (UppASD) the cooled state orders at 120 K, against 252 K in mean field. Since that state isn't the collinear order that was calculated, neither of its temperatures is given as a value. Couplings from small turns may not hold so far from the calculated order, so they suggest only that turning some spins would lower it. In one direction its order has next to no stiffness, since its layers or chains are hardly coupled or since couplings cancel, and a lone layer or chain of such spins never quite orders. So the Monte Carlo's figure is only an estimate: the temperature at which the order spreads across the finite sample that was simulated, or across one of its layers. Whether and where the real crystal orders would depend on its anisotropy and on quantum fluctuations, which are left out.", "The remaining notes are on the crystal's structure and ground state.", "The magnetic order is undecided, since the lowest states are too close to rank with confidence. DFT often gives a metal weak moments that the real one lacks, so this one's may not be real."]}, "run_times": {"this_property": ["r²SCAN single point (8 atoms, 128 k-points, spin-polarised, light settings): 21 s on 4 vCPUs (Intel Xeon).", "r²SCAN single point with exchange couplings (8 atoms, 980 k-points, spin-polarised): 11 min on 16 vCPUs (AMD EPYC).", "UppASD, classical Heisenberg Monte Carlo temperature scan with the model's ground state (2 spins and 198 couplings per cell, supercells of some thousands of spins): 60 s on 16 vCPUs (Intel Xeon).", "Together these used 3.3 vCPU-hours."]}}